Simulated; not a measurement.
{"formula": "CaCu6In6", "space_group": "Immm", "property": "Bader charges", "method": {"name": "r²SCAN, with Bader's analysis of the density", "program": "our DFT code", "known_error": "In our tests on over 100 crystals, our DFT code's and VASP's mean charges of an element differed by 0.01 e in the median, and by about 0.3 e at most, in perchlorates, where our DFT code's match a calculation with all the electrons."}, "notes": ["Sites are numbered by element in the order of the structure's list, and are given only where an element's atoms differ by 0.05 e or more.", "A Bader charge is not an oxidation state: in a salt it's usually smaller, and in an alloy it also counts how the atoms share the space.", "Our own script averages the atoms' charges, and gives any maximum of the density on a bond between two like atoms of a non-metal or metalloid to those atoms.", "Electrons between the atoms, as in an electride, count as an atom's unless the density has a maximum there."], "structure": {"cell": {"a": 5.391, "b": 9.16, "c": 9.232}, "sites": [["Ca", "2a", 0, 0, 0], ["Cu", "4h", 0, 0.2619, 0.5], ["Cu", "8k", 0.25, 0.25, 0.25], ["In", "4g", 0, 0.3372, 0], ["In", "4i", 0, 0, 0.3419], ["In", "4j", 0.5, 0, 0.1824]], "relaxed_in": "r²SCAN", "starting_structure": "a calculated one from the Materials Project"}, "values": {"mean_charges_e": {"Ca": 1.31, "Cu": -0.26, "In": 0.04}, "charges_of_unlike_sites_e": {"In1": 0.01, "In2": 0.1, "In3": 0.0}, "mean_basin_volumes_Å3": {"Ca": 13.7, "Cu": 14.9, "In": 20.8}}, "ground_state": {"method": "r²SCAN", "program": "our DFT code", "energy_above_hull_meV_per_atom": 15, "magnetic_order": "none"}, "run_times": {"this_property": ["Our DFT code, r²SCAN single point with Bader charges (13 atoms, 384 k-points): 18 s on 16 vCPUs (AMD EPYC)."]}}